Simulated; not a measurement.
{"formula": "K2TaF7", "space_group": "Pnma", "property": "band gap", "method": {"name": "HSE06, without phonons or spin–orbit coupling, but for the values that name the coupling", "program": "dft", "known_error": "We have no test on such crystals, and in our tests on other compounds of early transition metals HSE06 was usually wider than the measured gap, mostly an edge of absorption, by 0.4 to 1.0 eV."}, "notes": ["The change that spin–orbit coupling makes to the gap is from HSE06 made self-consistent with it.", "The remaining notes are on the crystal's structure and ground state.", "A real form can lie above another if it is made at high pressure or temperature. DFT can also misrank two forms, as r²SCAN puts rutile above anatase, and hcp Co above bcc."], "caution": "The crystal's structure or ground state is in some doubt; see the notes after the results.", "structure": {"cell": {"a": 9.538, "b": 5.79, "c": 11.602}, "sites": [["K", "4c", 0.0752, 0.25, 0.1519], ["K", "4c", 0.1286, 0.25, 0.5332], ["Ta", "4c", 0.2627, 0.25, 0.8535], ["F", "4c", 0.3334, 0.25, 0.0149], ["F", "8d", 0.0807, 0.5306, 0.3474], ["F", "8d", 0.1361, 0.0303, 0.9283], ["F", "8d", 0.2147, 0.0446, 0.7265]], "relaxed_in": "r²SCAN", "starting_structure": "a measured one from the Crystallography Open Database"}, "values": {"band_gap_eV": 7.99, "gap_type": "direct", "valence_top_at": "Γ", "conduction_bottom_at": "Γ", "least_direct_gap_eV": 7.99, "band_gap_with_spin_orbit_eV": 7.91, "least_direct_gap_with_spin_orbit_eV": 7.91}, "ground_state": {"method": "r²SCAN", "program": "dft", "energy_above_hull_meV_per_atom": 12, "band_gap_eV": 6.41, "band_gap_with_spin_orbit_eV": 6.33, "magnetic_order": "none"}, "notes_on_the_results": {"notes": ["The remaining notes are on the crystal's structure and ground state.", "Its volume ends 7% smaller than in the measured structure from which it began, which is beyond the usual error.", "The crystal lies 12 meV per atom above another structure of this formula, a measured one (COD 1530889) in space group P2_1/c."]}, "run_times": {"this_property": ["HSE06 single point with band energies, 2 runs (40 atoms, 8 k-points): 20 s (bands at 1 k-point) and 57 s (bands at 4 k-points) on 16 vCPUs.", "HSE06+SOC single point with band energies (40 atoms, 8 k-points, bands at 1 k-point): 2.6 min on 32 vCPUs (Intel Xeon).", "Together these used 1.7 vCPU-hours."]}}